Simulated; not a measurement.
{"material": "amorphous SiO₂/largely crystalline HfO₂ with an oxide layer of 50% Bi and 50% Ca", "family": "dipole layers between amorphous silica and largely crystalline hafnia", "design": {"dopant": "Ca", "codopant": "Bi", "share": 50}, "added_cations_1e14_per_cm2": {"Bi": 3.63, "Ca": 3.63}, "method": "Learned potentials made this structure. NEP89 quenched the two films, and PET-MAD relaxed them, and then, with every mass set to 25 u, melted the middle of the stack at 5000 K, held it at 3200 K for 4.5 ps, cooled it to 1400 K in 9 ps and then to 100 K, and relaxed it. r²SCAN at 500 eV (PAW, Γ point, dipole correction) then relaxed it for up to 12 steps, towards 0.12 eV/Å. Atoms tagged 0 stayed where the potentials put them, and those tagged 2 moved as one body. The undoped stacks' and crystalline oxides' values were calculated beforehand in the DFT code, with the same PAW files. A threshold shift is the vacuum step of a blank, which is the same stack with a layer of HfO₂, less this stack's.", "check_against_measurements": "This method missed its check: for six elements, differences between mean shifts were 0.32 V off, where 0.25 was allowed and predicting no change gives 0.44. That supports a large change's direction, and not its size. The other quantities are unchecked. No measured shift was compared for Bi. No measured shift was compared for Ca.", "limits": "There is no silicon channel, gate metal or fixed charge, and the layer was put at the interface by hand. The potentials have no explicit long-range electrostatics. PET-MAD's energies favour large dipoles more than r²SCAN's do, so it probably exaggerates differences between layers. The slab's free faces can set its gap. The melt's height is fixed by an assumed volume for each oxide, which the added thickness mostly repeats.", "note": "This is one small glass. Its step scatters from glass to glass by 0.6 to 1.2 V, depending on the layer, so only the mean of many is a prediction. A state's shares are as the DFT code divides it among the atoms, and another division would give other shares.", "zero_of_the_shifts": "The blank only adds HfO₂ to HfO₂, which should shift nothing, yet its vacuum step lies 0.26 ± 0.05 V from that of the stack with no layer, for an unknown cause. So the zero of these shifts is unsure by about that much, and those from the blank were mostly more negative than the measured ones.", "threshold_shift_of_all_cells_V": {"mean": -0.897, "standard_error": 0.081, "cells": 127, "mean_from_the_stack_with_no_layer": -0.626}, "r2SCAN": {"vacuum_step_hafnia_less_silica_eV": -0.517, "slab_gap_eV": 3.129, "highest_filled_state_shares": {"Si": 0.0, "O": 0.96, "Hf": 0.04, "Bi": 0.0, "Ca": 0.0}, "lowest_empty_state_shares": {"Si": 0.02, "O": 0.43, "Hf": 0.01, "Bi": 0.49, "Ca": 0.05}, "threshold_shift_V": -0.875, "largest_force_left_eV_per_angstrom": 0.089, "dopants": {"Bi": {"effective_coordination_number": 3.26, "oxygen_bond_angstrom": 2.157, "share_of_its_oxygens_on_Si": 0.38, "share_of_its_oxygens_on_Hf": 0.77}, "Ca": {"effective_coordination_number": 4.49, "oxygen_bond_angstrom": 2.291, "share_of_its_oxygens_on_Si": 0.39, "share_of_its_oxygens_on_Hf": 0.67}}, "Si_O_Si_bridges": 41, "oxygens_on_one_Si": 14, "O_O_bonds": 0}, "structure_from_the_learned_potentials": {"cell_angstrom": [10.5, 10.5, 29.0], "elements": "Si O O O O O O O O O Si Si O Si O O O O O Si O O Si Si Si O O Si O O O O O Si Si Si Si O O O Si O Si O O Si O Si O O O O O O O Si Si O O Si O Si Si O O Si O O O O O Si Hf Hf O Hf Hf O O O Hf O Hf O O O O O O O O O O O Hf Hf O O O O O O O O O O O Hf O O O Hf O Hf Hf O Hf O O Hf O Hf Hf O O Hf O O Hf O O Hf Hf O Hf O O O Hf O Hf O O Hf O Bi Ca O O O O O O O Ca Bi Bi O Ca Ca O Bi", "tags": "010010000000111110100001100110100011110101010110101010110010011000011110111212122212222222211122112221121221121212111212122211122111212111121221111111111111111111", "positions_angstrom": [[1.001, 0.464, 6.184], [0.517, 9.392, 10.124], [0.733, 9.462, 5.557], [10.414, 1.648, 5.842], [2.648, 8.105, 10.647], [9.079, 9.995, 8.521], [3.467, 5.588, 7.396], [7.79, 6.24, 5.196], [2.524, 7.428, 5.57], [0.857, 7.606, 7.508], [3.625, 1.691, 6.647], [9.263, 5.832, 5.778], [4.026, 2.23, 16.638], [5.159, 6.331, 12.05], [4.831, 7.558, 15.606], [6.856, 3.75, 11.771], [6.686, 6.296, 11.434], [1.061, 4.887, 7.745], [1.434, 9.721, 12.637], [0.24, 6.236, 8.138], [2.949, 3.075, 7.134], [9.174, 3.035, 7.875], [0.988, 7.881, 5.906], [7.661, 5.07, 11.167], [2.789, 4.441, 11.148], [4.939, 6.402, 5.247], [7.831, 2.153, 5.818], [5.488, 8.947, 16.126], [10.45, 6.37, 9.692], [4.55, 7.909, 7.328], [5.159, 1.961, 10.106], [6.599, 3.22, 7.875], [0.977, 0.293, 7.789], [2.572, 4.368, 8.008], [6.489, 2.285, 11.001], [10.499, 0.105, 9.111], [0.051, 6.085, 11.245], [7.51, 9.248, 10.457], [10.41, 6.859, 5.186], [4.795, 7.934, 11.97], [3.802, 6.824, 6.363], [7.771, 2.259, 10.013], [9.294, 2.764, 6.252], [7.955, 4.81, 9.607], [5.089, 1.95, 5.98], [4.246, 8.364, 10.476], [1.264, 5.062, 11.522], [7.906, 3.385, 8.852], [2.775, 4.044, 9.58], [3.947, 0.714, 7.881], [8.617, 3.777, 17.72], [9.305, 6.053, 7.402], [10.43, 1.36, 10.064], [6.349, 5.993, 7.357], [2.772, 3.377, 12.343], [3.102, 3.534, 16.449], [7.565, 9.588, 8.851], [6.233, 4.165, 5.421], [0.342, 7.497, 11.971], [6.339, 5.727, 5.751], [6.504, 0.295, 8.626], [4.995, 0.618, 9.128], [1.298, 8.733, 11.355], [2.498, 0.951, 5.736], [7.126, 8.416, 7.832], [6.422, 2.822, 6.288], [9.533, 4.225, 5.526], [9.114, 5.502, 11.852], [5.228, 7.415, 9.563], [2.491, 4.379, 17.796], [4.487, 9.925, 10.131], [5.906, 7.376, 8.063], [2.108, 3.218, 19.58], [8.884, 3.226, 19.678], [5.244, 0.192, 18.789], [8.88, 7.01, 23.386], [5.502, 1.789, 19.971], [1.877, 8.265, 21.801], [3.979, 4.772, 15.853], [1.88, 0.29, 21.996], [3.629, 9.677, 22.285], [5.379, 8.265, 21.803], [8.642, 10.187, 15.607], [0.132, 5.861, 23.809], [3.629, 3.054, 23.756], [8.88, 5.538, 22.0], [0.13, 8.3, 23.758], [5.378, 3.014, 21.8], [7.125, 3.053, 23.755], [7.129, 8.303, 23.761], [3.631, 0.614, 23.81], [1.293, 6.975, 18.826], [4.19, 6.864, 18.79], [6.22, 8.471, 17.562], [3.63, 4.425, 22.285], [0.13, 9.675, 22.287], [7.592, 6.654, 15.561], [7.518, 1.611, 19.808], [0.13, 3.052, 23.754], [7.128, 0.613, 23.814], [1.88, 3.015, 21.8], [8.727, 9.708, 17.58], [0.025, 9.614, 20.14], [3.63, 5.863, 23.812], [6.586, 6.9, 19.638], [8.879, 8.265, 21.803], [5.381, 0.289, 21.995], [1.233, 3.909, 13.694], [6.299, 5.34, 17.466], [5.378, 5.539, 21.996], [5.294, 5.749, 13.491], [7.129, 9.676, 22.29], [4.325, 10.016, 16.369], [1.881, 7.01, 23.383], [5.448, 8.611, 19.541], [2.065, 9.615, 17.848], [6.928, 3.131, 16.954], [8.878, 0.289, 22.0], [8.632, 0.069, 13.439], [5.38, 1.76, 23.383], [9.962, 8.562, 15.183], [8.879, 1.761, 23.385], [5.379, 7.01, 23.385], [7.128, 5.864, 23.809], [0.224, 4.016, 20.09], [5.469, 5.22, 19.374], [7.141, 9.541, 20.198], [0.13, 0.613, 23.81], [1.881, 1.762, 23.383], [8.004, 1.618, 16.031], [9.834, 1.621, 18.931], [3.423, 0.66, 17.863], [7.128, 4.426, 22.285], [1.806, 1.982, 18.018], [0.13, 4.426, 22.284], [3.587, 9.274, 20.18], [7.174, 4.358, 20.213], [0.111, 0.582, 15.408], [8.816, 10.47, 19.393], [1.882, 5.54, 21.993], [1.711, 8.693, 19.597], [3.626, 8.304, 23.755], [8.879, 3.014, 21.801], [5.733, 5.74, 15.386], [10.113, 2.892, 13.365], [7.827, 6.985, 17.715], [10.451, 0.974, 12.19], [1.82, 3.216, 15.478], [4.007, 5.514, 11.248], [6.738, 9.496, 15.199], [5.604, 3.17, 18.547], [3.468, 1.684, 19.819], [6.733, 3.895, 15.175], [3.705, 4.406, 20.183], [9.346, 6.735, 14.151], [1.328, 9.47, 15.063], [2.699, 6.538, 17.332], [6.546, 1.299, 12.263], [10.458, 2.327, 16.817], [7.904, 2.491, 13.847], [0.646, 5.61, 14.275], [6.955, 9.696, 12.473]]}, "structure_after_r2SCAN": {"cell_angstrom": [10.5, 10.5, 29.0], "elements": "Si O O O O O O O O O Si Si O Si O O O O O Si O O Si Si Si O O Si O O O O O Si Si Si Si O O O Si O Si O O Si O Si O O O O O O O Si Si O O Si O Si Si O O Si O O O O O Si Hf Hf O Hf Hf O O O Hf O Hf O O O O O O O O O O O Hf Hf O O O O O O O O O O O Hf O O O Hf O Hf Hf O Hf O O Hf O Hf Hf O O Hf O O Hf O O Hf Hf O Hf O O O Hf O Hf O O Hf O Bi Ca O O O O O O O Ca Bi Bi O Ca Ca O Bi", "tags": "010010000000111110100001100110100011110101010110101010110010011000011110111212122212222222211122112221121221121212111212122211122111212111121221111111111111111111", "positions_angstrom": [[1.001, 0.464, 6.184], [0.561, 9.353, 10.134], [0.733, 9.462, 5.557], [10.414, 1.648, 5.842], [2.702, 7.984, 10.569], [9.079, 9.995, 8.521], [3.467, 5.588, 7.396], [7.79, 6.24, 5.196], [2.524, 7.428, 5.57], [0.857, 7.606, 7.508], [3.625, 1.691, 6.647], [9.263, 5.832, 5.778], [4.515, 1.989, 16.581], [5.258, 6.286, 12.06], [5.273, 7.319, 15.61], [6.921, 3.701, 11.772], [6.798, 6.281, 11.46], [1.061, 4.887, 7.745], [1.655, 9.565, 12.59], [0.24, 6.236, 8.138], [2.949, 3.075, 7.134], [9.174, 3.035, 7.875], [0.988, 7.881, 5.906], [7.73, 5.02, 11.186], [2.91, 4.406, 11.116], [4.939, 6.402, 5.247], [7.831, 2.153, 5.818], [5.97, 8.697, 16.095], [10.485, 6.334, 9.696], [4.55, 7.909, 7.328], [5.187, 1.905, 10.161], [6.599, 3.22, 7.875], [0.977, 0.293, 7.789], [2.572, 4.368, 8.008], [6.551, 2.227, 11.022], [10.508, 0.073, 9.117], [0.145, 5.978, 11.225], [7.525, 9.213, 10.435], [10.41, 6.859, 5.186], [4.837, 7.88, 11.98], [3.802, 6.824, 6.363], [7.793, 2.235, 9.985], [9.294, 2.764, 6.252], [7.983, 4.802, 9.61], [5.089, 1.95, 5.98], [4.298, 8.308, 10.48], [1.39, 5.006, 11.498], [7.906, 3.385, 8.852], [2.84, 4.021, 9.554], [3.947, 0.714, 7.881], [9.131, 3.523, 17.665], [9.305, 6.053, 7.402], [10.473, 1.319, 10.083], [6.349, 5.993, 7.357], [2.958, 3.291, 12.258], [3.548, 3.265, 16.438], [7.565, 9.588, 8.851], [6.233, 4.165, 5.421], [0.428, 7.398, 11.956], [6.339, 5.727, 5.751], [6.504, 0.295, 8.626], [4.994, 0.595, 9.142], [1.378, 8.617, 11.302], [2.498, 0.951, 5.736], [7.126, 8.416, 7.832], [6.422, 2.822, 6.288], [9.533, 4.225, 5.526], [9.227, 5.367, 11.847], [5.28, 7.37, 9.568], [2.969, 4.113, 17.781], [4.485, 9.872, 10.111], [5.906, 7.376, 8.063], [2.649, 2.922, 19.543], [9.419, 2.946, 19.635], [5.793, -0.098, 18.734], [9.454, 6.696, 23.341], [6.06, 1.48, 19.932], [2.45, 7.95, 21.756], [4.407, 4.514, 15.829], [2.453, -0.025, 21.951], [4.203, 9.362, 22.24], [5.953, 7.95, 21.758], [9.063, 9.996, 15.54], [0.706, 5.546, 23.764], [4.203, 2.739, 23.711], [9.453, 5.223, 21.955], [0.703, 7.986, 23.713], [5.951, 2.699, 21.755], [7.699, 2.738, 23.711], [7.702, 7.988, 23.716], [4.204, 0.299, 23.765], [1.825, 6.693, 18.853], [4.718, 6.568, 18.731], [6.736, 8.22, 17.503], [4.203, 4.111, 22.24], [0.703, 9.361, 22.243], [7.964, 6.392, 15.459], [8.076, 1.315, 19.812], [0.704, 2.738, 23.709], [7.702, 0.299, 23.77], [2.453, 2.701, 21.755], [9.231, 9.523, 17.491], [0.588, 9.35, 20.089], [4.204, 5.548, 23.767], [7.132, 6.605, 19.534], [9.452, 7.95, 21.758], [5.955, -0.026, 21.951], [1.582, 3.766, 13.751], [6.774, 5.056, 17.386], [5.952, 5.225, 21.952], [5.416, 5.638, 13.471], [7.702, 9.361, 22.245], [4.836, 9.801, 16.289], [2.454, 6.695, 23.338], [6.004, 8.338, 19.496], [2.632, 9.323, 17.838], [7.42, 2.94, 16.892], [9.452, -0.026, 21.956], [8.909, -0.018, 13.32], [5.954, 1.446, 23.338], [10.311, 8.363, 15.034], [9.453, 1.446, 23.34], [5.952, 6.696, 23.341], [7.701, 5.549, 23.765], [0.771, 3.706, 20.046], [5.998, 4.922, 19.329], [7.71, 9.237, 20.137], [0.704, 0.298, 23.765], [2.454, 1.448, 23.338], [8.447, 1.419, 15.944], [10.357, 1.349, 18.86], [3.953, 0.39, 17.812], [7.702, 4.112, 22.24], [2.328, 1.706, 17.956], [0.704, 4.111, 22.239], [4.16, 8.982, 20.143], [7.718, 4.07, 20.158], [0.536, 0.363, 15.239], [9.371, 10.192, 19.348], [2.456, 5.226, 21.948], [2.271, 8.414, 19.583], [4.199, 7.989, 23.71], [9.452, 2.7, 21.756], [6.111, 5.488, 15.3], [10.447, 2.792, 13.406], [8.3, 6.686, 17.615], [10.77, 0.894, 12.185], [2.254, 2.976, 15.459], [4.122, 5.474, 11.222], [7.196, 9.24, 15.132], [6.151, 2.871, 18.502], [4.022, 1.399, 19.756], [7.144, 3.688, 15.092], [4.258, 4.104, 20.135], [9.698, 6.488, 14.121], [1.699, 9.208, 14.886], [3.181, 6.292, 17.312], [6.699, 1.218, 12.258], [10.946, 2.042, 16.776], [8.238, 2.308, 13.762], [1.073, 5.479, 14.345], [7.159, 9.627, 12.492]]}, "run_times": ["melt and quench of 2 cells with the learned potential PET-MAD, 64 runs (162 atoms): 3,067 to 6,773 s each on 4 vCPUs (AMD EPYC, Intel Xeon).", "r²SCAN relaxation, 128 runs (162 atoms): 112 to 903 s each on 16 vCPUs (AMD EPYC, Intel Xeon).", "HSE06 single point, 4 runs (162 atoms): 463 to 796 s each on 16 vCPUs (AMD EPYC)."]}